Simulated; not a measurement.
{"material": "amorphous SiO₂/largely crystalline HfO₂ with an oxide layer of 50% B and 50% Lu", "family": "dipole layers between amorphous silica and largely crystalline hafnia", "design": {"dopant": "B", "codopant": "Lu", "share": 50}, "added_cations_1e14_per_cm2": {"B": 3.63, "Lu": 3.63}, "method": "Learned potentials made this structure. NEP89 quenched the two films, and PET-MAD relaxed them, and then, with every mass set to 25 u, melted the middle of the stack at 5000 K, held it at 3200 K for 4.5 ps, cooled it to 1400 K in 9 ps and then to 100 K, and relaxed it. r²SCAN at 500 eV (PAW, Γ point, dipole correction) then relaxed it for up to 12 steps, towards 0.12 eV/Å. Atoms tagged 0 stayed where the potentials put them, and those tagged 2 moved as one body. The undoped stacks' and crystalline oxides' values were calculated beforehand in the DFT code, with the same PAW files. A threshold shift is the vacuum step of a blank, which is the same stack with a layer of HfO₂, less this stack's.", "check_against_measurements": "This method missed its check: for six elements, differences between mean shifts were 0.32 V off, where 0.25 was allowed and predicting no change gives 0.44. That supports a large change's direction, and not its size. The other quantities are unchecked. No measured shift was compared for B. No measured shift was compared for Lu.", "limits": "There is no silicon channel, gate metal or fixed charge, and the layer was put at the interface by hand. The potentials have no explicit long-range electrostatics. PET-MAD's energies favour large dipoles more than r²SCAN's do, so it probably exaggerates differences between layers. The slab's free faces can set its gap. The melt's height is fixed by an assumed volume for each oxide, which the added thickness mostly repeats.", "note": "This is one small glass. Its step scatters from glass to glass by 0.6 to 1.2 V, depending on the layer, so only the mean of many is a prediction. A state's shares are as the DFT code divides it among the atoms, and another division would give other shares.", "zero_of_the_shifts": "The blank only adds HfO₂ to HfO₂, which should shift nothing, yet its vacuum step lies 0.26 ± 0.05 V from that of the stack with no layer, for an unknown cause. So the zero of these shifts is unsure by about that much, and those from the blank were mostly more negative than the measured ones. This layer's mean shift is negative from the blank and positive from the stack with no layer, so the calculation doesn't show which way it moves a threshold.", "threshold_shift_of_all_cells_V": {"mean": -0.141, "standard_error": 0.079, "cells": 125, "mean_from_the_stack_with_no_layer": 0.133}, "r2SCAN": {"vacuum_step_hafnia_less_silica_eV": -1.389, "slab_gap_eV": 3.598, "highest_filled_state_shares": {"O": 0.89, "Si": 0.0, "Hf": 0.02, "B": 0.01, "Lu": 0.07}, "lowest_empty_state_shares": {"O": 0.42, "Si": 0.0, "Hf": 0.57, "B": 0.0, "Lu": 0.0}, "threshold_shift_V": 0.299, "largest_force_left_eV_per_angstrom": 0.787, "dopants": {"B": {"effective_coordination_number": 2.72, "oxygen_bond_angstrom": 1.344, "share_of_its_oxygens_on_Si": 0.18, "share_of_its_oxygens_on_Hf": 0.55}, "Lu": {"effective_coordination_number": 5.03, "oxygen_bond_angstrom": 2.171, "share_of_its_oxygens_on_Si": 0.11, "share_of_its_oxygens_on_Hf": 0.78}}, "Si_O_Si_bridges": 45, "oxygens_on_one_Si": 6, "O_O_bonds": 0}, "structure_from_the_learned_potentials": {"cell_angstrom": [10.5, 10.5, 29.0], "elements": "O O O Si O O Si Si O O O O O O Si O O Si Si O O O Si O O Si Si Si Si O O O Si Si O O O O O O O O O Si O Si O O O O O O Si Si Si O Si O Si O Si O O Si O Si Si O O O O O O O Hf Hf O O O Hf O O O Hf O Hf Hf O O O O Hf O Hf O O Hf O Hf O Hf O O Hf O Hf O O O O O O Hf O O O O Hf Hf Hf O O O O O Hf O Hf O O O Hf Hf Hf O O Hf O Hf O O O O O O O B Lu O O B O O O B O Lu Lu O O O Lu O B", "tags": "01010100010011000111100111110000001010000111001100110011100000001111001121211112211112222111111121111222212212222111221122211112121121122122112111111111111111111111", "positions_angstrom": [[1.491, 1.993, 8.849], [2.399, 3.654, 10.672], [9.067, 2.102, 5.344], [4.877, 8.511, 11.993], [9.126, 8.83, 7.501], [3.383, 9.152, 12.264], [10.117, 4.784, 8.225], [3.852, 3.66, 6.512], [1.049, 8.034, 7.568], [4.984, 8.305, 10.372], [8.272, 7.332, 5.501], [5.706, 0.946, 8.07], [7.49, 2.162, 9.76], [0.217, 10.21, 8.809], [5.2, 6.271, 7.127], [8.322, 10.027, 5.306], [3.523, 3.583, 8.073], [0.738, 0.85, 9.782], [1.882, 3.562, 12.263], [0.599, 4.564, 12.275], [8.609, 8.864, 11.766], [2.605, 4.09, 5.6], [10.39, 8.672, 8.504], [1.725, 0.019, 10.793], [9.312, 6.32, 11.776], [8.545, 2.118, 11.015], [7.473, 9.969, 11.47], [9.795, 4.814, 11.392], [1.323, 4.971, 5.975], [8.034, 4.657, 5.697], [4.728, 7.453, 6.121], [4.507, 6.543, 8.574], [7.152, 0.854, 8.822], [3.943, 8.838, 6.417], [2.481, 7.964, 10.115], [4.949, 4.838, 6.423], [10.113, 4.733, 9.808], [9.481, 3.463, 7.521], [6.614, 1.457, 5.625], [8.233, 0.871, 7.602], [0.058, 4.29, 5.235], [7.235, 10.094, 9.849], [1.334, 2.575, 15.14], [3.876, 7.897, 9.251], [1.112, 4.947, 7.603], [1.286, 8.006, 5.955], [9.992, 1.587, 10.501], [3.969, 1.82, 9.983], [4.82, 10.1, 5.99], [6.773, 6.34, 7.388], [8.706, 3.603, 11.688], [10.017, 7.805, 9.785], [9.26, 3.594, 5.904], [5.319, 1.043, 6.48], [2.794, 2.86, 9.328], [5.029, 7.214, 12.878], [0.904, 1.43, 14.102], [9.29, 6.03, 7.586], [9.034, 8.709, 5.877], [0.013, 8.662, 5.227], [8.076, 6.075, 6.504], [2.578, 8.879, 5.567], [1.52, 6.485, 5.478], [8.101, 0.973, 5.98], [6.106, 9.582, 12.294], [2.052, 9.001, 11.328], [9.792, 7.826, 11.389], [0.714, 8.355, 12.003], [3.565, 8.89, 7.996], [4.25, 2.17, 6.084], [4.718, 9.763, 15.178], [7.922, 0.955, 11.993], [6.892, 5.411, 23.066], [7.964, 3.948, 20.04], [4.18, 5.648, 23.166], [3.303, 9.574, 18.947], [8.566, 6.38, 15.101], [2.346, 3.95, 19.936], [6.724, 7.944, 16.868], [4.297, 1.746, 23.206], [8.204, 0.297, 23.208], [1.52, 10.496, 19.567], [4.093, 8.27, 17.357], [5.172, 6.496, 16.859], [1.781, 0.105, 14.408], [6.962, 7.339, 22.38], [1.398, 3.604, 21.597], [5.259, 7.361, 23.599], [10.478, 3.529, 23.186], [2.545, 2.768, 17.304], [4.212, 2.129, 15.755], [0.561, 3.479, 16.808], [4.471, 6.075, 14.922], [5.727, 9.667, 17.001], [8.147, 1.428, 20.891], [9.241, 3.525, 15.916], [9.555, 9.119, 23.001], [10.36, 6.337, 17.724], [3.733, 5.268, 19.541], [9.551, 9.047, 16.659], [9.042, 2.18, 19.217], [8.021, 8.097, 23.773], [8.307, 6.222, 21.235], [9.17, 5.148, 22.76], [5.687, 1.995, 21.773], [0.102, 10.018, 17.977], [2.711, 2.155, 22.124], [4.89, 5.436, 21.351], [5.239, 10.143, 18.874], [2.326, 5.061, 22.603], [2.975, 0.038, 23.366], [8.479, 9.052, 21.291], [6.382, 3.917, 21.618], [6.168, 4.689, 16.442], [3.345, 9.595, 21.027], [10.181, 3.802, 18.732], [10.254, 6.808, 23.246], [4.17, 8.975, 22.836], [2.77, 9.413, 15.6], [6.662, 4.187, 18.361], [4.628, 3.696, 23.68], [5.488, 0.056, 23.326], [8.015, 3.336, 22.664], [2.461, 6.817, 20.085], [3.445, 5.512, 17.471], [9.421, 5.665, 19.419], [7.622, 2.376, 17.867], [9.382, 1.84, 22.543], [1.384, 4.993, 15.937], [0.202, 0.391, 23.153], [9.654, 7.92, 19.52], [8.529, 1.639, 15.768], [6.824, 0.156, 21.7], [8.723, 7.228, 16.755], [5.537, 6.002, 18.75], [2.873, 7.389, 23.062], [1.684, 0.259, 21.632], [7.958, 5.793, 18.113], [1.29, 6.866, 21.854], [5.795, 8.81, 21.433], [0.205, 1.922, 20.974], [0.081, 5.23, 21.166], [0.832, 8.835, 21.969], [3.033, 4.0, 13.247], [7.19, 2.446, 14.538], [2.159, 7.69, 15.18], [4.351, 1.722, 11.207], [5.548, 1.138, 14.399], [9.839, 1.084, 14.381], [9.092, 10.202, 19.322], [9.069, 9.012, 20.011], [3.342, 0.471, 17.26], [6.064, 5.152, 13.421], [6.968, 0.336, 16.002], [3.35, 1.799, 16.819], [10.133, 1.405, 17.468], [7.547, 4.574, 14.757], [3.233, 4.154, 15.307], [5.315, 3.654, 19.7], [4.769, 1.588, 12.36], [1.292, 2.065, 12.62], [1.78, 6.789, 16.99], [1.755, 8.986, 17.5], [5.194, 6.107, 13.712]]}, "structure_after_r2SCAN": {"cell_angstrom": [10.5, 10.5, 29.0], "elements": "O O O Si O O Si Si O O O O O O Si O O Si Si O O O Si O O Si Si Si Si O O O Si Si O O O O O O O O O Si O Si O O O O O O Si Si Si O Si O Si O Si O O Si O Si Si O O O O O O O Hf Hf O O O Hf O O O Hf O Hf Hf O O O O Hf O Hf O O Hf O Hf O Hf O O Hf O Hf O O O O O O Hf O O O O Hf Hf Hf O O O O O Hf O Hf O O O Hf Hf Hf O O Hf O Hf O O O O O O O B Lu O O B O O O B O Lu Lu O O O Lu O B", "tags": "01010100010011000111100111110000001010000111001100110011100000001111001121211112211112222111111121111222212212222111221122211112121121122122112111111111111111111111", "positions_angstrom": [[1.491, 1.993, 8.849], [2.348, 3.975, 10.446], [9.067, 2.102, 5.344], [4.945, 8.616, 11.857], [9.126, 8.83, 7.501], [3.46, 9.224, 12.195], [10.117, 4.784, 8.225], [3.852, 3.66, 6.512], [1.049, 8.034, 7.568], [5.027, 8.463, 10.235], [8.272, 7.332, 5.501], [5.706, 0.946, 8.07], [7.493, 2.166, 9.764], [0.222, 10.221, 8.772], [5.2, 6.271, 7.127], [8.322, 10.027, 5.306], [3.523, 3.583, 8.073], [0.744, 0.839, 9.775], [2.05, 3.887, 12.072], [0.629, 4.672, 12.261], [8.698, 8.942, 11.809], [2.605, 4.09, 5.6], [10.39, 8.672, 8.504], [1.692, -0.013, 10.791], [9.311, 6.354, 11.78], [8.572, 2.151, 11.004], [7.551, 10.013, 11.462], [9.818, 4.864, 11.368], [1.323, 4.971, 5.975], [8.034, 4.657, 5.697], [4.728, 7.453, 6.121], [4.507, 6.543, 8.574], [7.152, 0.854, 8.822], [3.943, 8.838, 6.417], [2.519, 7.934, 10.133], [4.949, 4.838, 6.423], [10.125, 4.77, 9.797], [9.481, 3.463, 7.521], [6.614, 1.457, 5.625], [8.233, 0.871, 7.602], [0.058, 4.29, 5.235], [7.349, 10.112, 9.842], [1.816, 3.059, 14.833], [3.886, 7.905, 9.237], [1.112, 4.947, 7.603], [1.286, 8.006, 5.955], [10.002, 1.571, 10.513], [3.86, 1.921, 10.086], [4.82, 10.1, 5.99], [6.773, 6.34, 7.388], [8.755, 3.639, 11.645], [10.04, 7.845, 9.815], [9.26, 3.594, 5.904], [5.319, 1.043, 6.48], [2.746, 2.93, 9.31], [5.164, 7.236, 12.575], [1.346, 1.808, 13.937], [9.29, 6.03, 7.586], [9.034, 8.709, 5.877], [0.013, 8.662, 5.227], [8.076, 6.075, 6.504], [2.578, 8.879, 5.567], [1.52, 6.485, 5.478], [8.101, 0.973, 5.98], [6.154, 9.67, 12.199], [2.095, 8.994, 11.331], [9.842, 7.858, 11.428], [0.783, 8.321, 12.037], [3.565, 8.89, 7.996], [4.25, 2.17, 6.084], [5.294, 10.194, 14.898], [7.935, 1.019, 12.036], [7.641, 6.153, 22.918], [8.679, 4.653, 19.879], [4.929, 6.39, 23.018], [3.83, 9.805, 18.91], [9.297, 6.907, 14.906], [3.03, 4.772, 19.78], [7.247, 8.412, 16.495], [5.046, 2.487, 23.057], [8.953, 1.038, 23.06], [2.166, 10.996, 19.435], [4.6, 8.663, 17.032], [5.75, 6.941, 16.552], [2.251, 0.536, 14.301], [7.711, 8.081, 22.232], [2.147, 4.346, 21.449], [6.008, 8.103, 23.451], [11.227, 4.27, 23.037], [3.121, 3.087, 17.015], [4.775, 2.575, 15.423], [1.184, 3.872, 16.639], [4.961, 6.273, 14.725], [6.177, 10.113, 16.81], [8.881, 2.194, 20.784], [9.855, 3.975, 15.782], [10.304, 9.861, 22.853], [10.997, 7.102, 17.572], [4.51, 5.984, 19.367], [10.011, 9.705, 16.507], [9.748, 2.786, 19.056], [8.77, 8.838, 23.624], [9.056, 6.963, 21.087], [9.919, 5.89, 22.612], [6.436, 2.737, 21.624], [0.688, 10.465, 17.854], [3.46, 2.897, 21.976], [5.64, 6.177, 21.203], [5.743, 10.357, 18.728], [3.075, 5.803, 22.455], [3.724, 0.779, 23.217], [9.228, 9.794, 21.143], [7.131, 4.659, 21.47], [6.974, 5.285, 16.269], [4.054, 10.305, 20.928], [10.866, 4.444, 18.524], [11.002, 7.55, 23.098], [4.919, 9.717, 22.687], [3.358, 9.864, 15.396], [7.391, 4.853, 18.213], [5.376, 4.438, 23.532], [6.237, 0.798, 23.178], [8.764, 4.077, 22.516], [3.328, 7.784, 19.821], [4.087, 6.005, 17.363], [10.158, 6.302, 19.212], [8.279, 2.984, 17.771], [10.131, 2.582, 22.394], [1.987, 5.428, 15.82], [0.952, 1.132, 23.005], [10.48, 8.839, 19.326], [9.063, 2.102, 15.716], [7.573, 0.897, 21.552], [9.275, 7.838, 16.521], [6.231, 6.654, 18.47], [3.622, 8.13, 22.913], [2.433, 1.001, 21.484], [8.644, 6.496, 18.004], [2.039, 7.608, 21.706], [6.544, 9.551, 21.284], [0.956, 2.659, 20.819], [0.841, 5.99, 20.994], [1.581, 9.577, 21.82], [3.275, 4.478, 12.871], [7.784, 2.932, 14.448], [2.734, 8.156, 14.925], [4.465, 1.944, 11.224], [6.205, 1.54, 14.187], [10.293, 1.502, 14.256], [9.611, 10.993, 19.146], [9.759, 9.834, 19.861], [4.129, 0.872, 16.999], [6.723, 5.58, 13.28], [7.448, 0.871, 15.961], [3.998, 2.171, 16.532], [10.779, 1.928, 17.346], [8.291, 5.061, 14.581], [3.663, 4.472, 14.926], [6.021, 4.386, 19.568], [5.133, 1.931, 12.271], [1.716, 2.308, 12.398], [2.437, 7.256, 16.74], [2.322, 9.498, 17.274], [5.654, 6.331, 13.501]]}, "run_times": ["melt and quench of 2 cells with the learned potential PET-MAD, 64 runs (164 atoms): 3,859 to 5,714 s each on 4 vCPUs (AMD EPYC, Intel Xeon).", "r²SCAN relaxation, 127 runs (164 atoms): 118 to 786 s each on 16 vCPUs (AMD EPYC, Intel Xeon).", "HSE06 single point, 4 runs (164 atoms): 453 to 815 s each on 16 vCPUs (AMD EPYC, Intel Xeon)."]}